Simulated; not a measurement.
{"material": "amorphous Ga₁O₀.₉₁N₀.₃₉ on 4H-SiC", "family": "amorphous insulators on GaN and silicon carbide", "design": {"channel": "4H-SiC", "host": "Ga", "guest": null, "share": 0.4, "nitrogen": 0.3}, "what": "one cell of amorphous Ga₁O₀.₉₁N₀.₃₉", "formula": "Ga56N22O51", "method": "Quenched from the melt with the learned potential PET-MAD, which also gave the vibrations, and relaxed with its cell in r²SCAN (our DFT code). The gap with vibrations is from one snapshot, so its difference from the gap at rest is noisy. A gap is at Γ. It passes over one filled level for every 20 anions, and up to as many empty ones that are spread over fewer than ten atoms. The optical permittivity is from r²SCAN in VASP.", "check_against_measurements": {"summary": "Barriers for holes were compared with 18 photoemission values from three groups, mostly of simple oxides on GaN. A change of insulator within one group's values was 0.63 eV off, against 1.03 eV for predicting no change, but among the metal oxides alone it was hardly better than predicting no change. Barriers for electrons failed the same check (1.6 eV off, no better than no change), and oxynitrides, the interface's own dipole and the other properties are unchecked.", "properties": {"barrier for holes": {"bar": "missed, with an error in a change of 0.63 eV, where 0.5 was allowed and predicting no change gives 1.03", "least_change_taken_as_resolved": "0.65 eV"}}, "failed": {"barrier for electrons": "an error in a change of 1.63 eV, against a bar of 0.50 and 1.60 for predicting no change"}}, "known_limit": "Against 12 measured cases on GaN and SiC, ten of this method's conduction edges were within about 0.8 eV, as often high as low. MgO's was about 3 eV too low, and that of an oxide of Al and Ti 1.5 eV too high. So a change in the barrier for electrons between insulators was no better than predicting none.", "caveats": ["By our own rule, a cell is partly crystallised if its cations' strongest Bragg peak is over half a perfect crystal's. Glassy ones have 0.15 to 0.4 of it, and some lie between.", "The hybrid's gaps of these glasses can miss those of real films by about 2 eV either way. Silica's is 9.9 eV against a measured 8.9 (Afanas'ev and Stesmans, 2000), and MgO's barriers on GaN are 2.3 eV for holes and 0.1 for electrons, against a measured 1.2 and 2.8 (Supardan and colleagues, 2019)."], "quench_ps": 15.3, "partly_crystallised": false, "density_g_cm3": 5.214, "optical_permittivity_zz": 4.106, "gap_ev": {"r2scan": 2.11, "hse06": 3.091, "dielectric_dependent_pbe0": 3.758, "dielectric_dependent_pbe0_with_vibrations": 3.503}, "cations": {"Ga": {"anions_around": 4.304, "median_bond_angstrom": 1.905}}, "largest_force_left_ev_angstrom": 0.024, "structure_from_learned_potential": {"lattice_angstrom": [[11.74, 0.0, 0.0], [0.0, 11.74, 0.0], [0.0, 0.0, 11.74]], "sites_fractional": [["O", 0.2386, 0.3692, 0.8446], ["O", 0.2418, 0.1463, 0.572], ["N", 0.2329, 0.9658, 0.3725], ["Ga", 0.0402, 0.0562, 0.8251], ["N", 0.6693, 0.66, 0.5428], ["Ga", 0.5778, 0.3149, 0.6991], ["N", 0.899, 0.7934, 0.6323], ["N", 0.7646, 0.042, 0.7093], ["Ga", 0.3376, 0.4852, 0.4887], ["O", 0.6422, 0.9386, 0.1328], ["O", 0.3106, 0.5788, 0.8696], ["N", 0.4327, 0.7912, 0.1238], ["O", 0.2407, 0.3368, 0.1029], ["N", 0.9758, 0.9057, 0.8326], ["Ga", 0.1678, 0.2745, 0.5145], ["O", 0.9719, 0.4794, 0.4317], ["O", 0.837, 0.5545, 0.2139], ["Ga", 0.7938, 0.6736, 0.6503], ["O", 0.9014, 0.412, 0.8839], ["Ga", 0.9896, 0.5382, 0.9211], ["Ga", 0.8195, 0.3243, 0.9931], ["Ga", 0.718, 0.2777, 0.4382], ["O", 0.4209, 0.702, 0.6618], ["Ga", 0.2831, 0.8432, 0.0881], ["Ga", 0.5582, 0.3259, 0.1049], ["Ga", 0.7256, 0.1402, 0.2382], ["Ga", 0.2316, 0.0931, 0.9672], ["Ga", 0.543, 0.8539, 0.222], ["Ga", 0.8637, 0.1497, 0.6533], ["O", 0.487, 0.9746, 0.3055], ["N", 0.2619, 0.5384, 0.6205], ["Ga", 0.7053, 0.7732, 0.4282], ["Ga", 0.2326, 0.7028, 0.5794], ["Ga", 0.1657, 0.4537, 0.7239], ["O", 0.0809, 0.5885, 0.2726], ["Ga", 0.8182, 0.8944, 0.7592], ["O", 0.0013, 0.1582, 0.7187], ["Ga", 0.493, 0.17, 0.2866], ["Ga", 0.7781, 0.8954, 0.0683], ["Ga", 0.4751, 0.8019, 0.9563], ["O", 0.3161, 0.8153, 0.9195], ["N", 0.5383, 0.6551, 0.9559], ["O", 0.0569, 0.9443, 0.5733], ["Ga", 0.4542, 0.6305, 0.1015], ["N", 0.6948, 0.4332, 0.3688], ["Ga", 0.5455, 0.5059, 0.8956], ["Ga", 0.3866, 0.9128, 0.4246], ["N", 0.8231, 0.5058, 0.6361], ["Ga", 0.2849, 0.8966, 0.7817], ["Ga", 0.7431, 0.0949, 0.8588], ["Ga", 0.506, 0.6881, 0.5301], ["O", 0.1269, 0.736, 0.9896], ["O", 0.3061, 0.7703, 0.4537], ["N", 0.1906, 0.7804, 0.719], ["Ga", 0.4691, 0.082, 0.8385], ["Ga", 0.9301, 0.6014, 0.332], ["Ga", 0.2628, 0.4638, 0.9865], ["O", 0.3081, 0.568, 0.1083], ["Ga", 0.7804, 0.397, 0.2338], ["Ga", 0.3893, 0.3105, 0.8419], ["N", 0.1004, 0.508, 0.0343], ["O", 0.85, 0.2678, 0.5483], ["O", 0.6545, 0.7544, 0.2791], ["O", 0.8357, 0.0413, 0.1628], ["O", 0.0674, 0.1742, 0.443], ["Ga", 0.6023, 0.0008, 0.4439], ["N", 0.4712, 0.3453, 0.2505], ["O", 0.1901, 0.774, 0.2006], ["O", 0.7368, 0.9242, 0.4454], ["Ga", 0.54, 0.4706, 0.3262], ["Ga", 0.9659, 0.9573, 0.2225], ["Ga", 0.3903, 0.5631, 0.7252], ["Ga", 0.1454, 0.0382, 0.4903], ["O", 0.3622, 0.1691, 0.9323], ["N", 0.4678, 0.5512, 0.4453], ["O", 0.0729, 0.3395, 0.2663], ["O", 0.8412, 0.169, 0.9576], ["Ga", 0.1112, 0.4595, 0.3594], ["O", 0.4873, 0.958, 0.9472], ["O", 0.8604, 0.7177, 0.4004], ["Ga", 0.7263, 0.6755, 0.9161], ["O", 0.4649, 0.3901, 0.9834], ["Ga", 0.7873, 0.4329, 0.7743], ["O", 0.9351, 0.8614, 0.0966], ["O", 0.2528, 0.9982, 0.0953], ["Ga", 0.3875, 0.11, 0.6236], ["O", 0.0846, 0.5682, 0.796], ["O", 0.3262, 0.1691, 0.2711], ["O", 0.7556, 0.9426, 0.9216], ["Ga", 0.9318, 0.4073, 0.5679], ["N", 0.7091, 0.3839, 0.0892], ["Ga", 0.9584, 0.1386, 0.07], ["O", 0.6019, 0.1361, 0.911], ["N", 0.8313, 0.2523, 0.3005], ["Ga", 0.2134, 0.0613, 0.241], ["N", 0.459, 0.2082, 0.7264], ["O", 0.4549, 0.0369, 0.5069], ["Ga", 0.154, 0.6324, 0.1305], ["Ga", 0.1968, 0.6846, 0.8533], ["O", 0.4008, 0.9834, 0.7279], ["N", 0.6315, 0.1485, 0.3807], ["O", 0.9016, 0.6685, 0.9244], ["O", 0.7325, 0.7542, 0.7799], ["N", 0.4832, 0.4383, 0.7629], ["O", 0.077, 0.1295, 0.9649], ["O", 0.1972, 0.0168, 0.8309], ["O", 0.7363, 0.7356, 0.0617], ["Ga", 0.3122, 0.3265, 0.2478], ["Ga", 0.6886, 0.5002, 0.5187], ["O", 0.7013, 0.5262, 0.8678], ["Ga", 0.1706, 0.8102, 0.36], ["Ga", 0.0407, 0.8397, 0.6969], ["O", 0.5247, 0.828, 0.4588], ["Ga", 0.9845, 0.8022, 0.9574], ["O", 0.098, 0.7223, 0.4786], ["N", 0.5832, 0.1669, 0.1482], ["N", 0.245, 0.3815, 0.407], ["Ga", 0.7055, 0.6402, 0.1823], ["O", 0.0117, 0.8799, 0.3458], ["O", 0.6243, 0.3549, 0.5574], ["Ga", 0.9857, 0.2109, 0.3088], ["N", 0.052, 0.0952, 0.2086], ["Ga", 0.5743, 0.0502, 0.0436], ["Ga", 0.0836, 0.3703, 0.1122], ["O", 0.082, 0.3673, 0.6155], ["O", 0.9504, 0.2974, 0.0868], ["Ga", 0.9597, 0.8172, 0.4842], ["O", 0.566, 0.5623, 0.1903], ["O", 0.7163, 0.2947, 0.7774]]}, "structure_after_r2scan": {"lattice_angstrom": [[11.807, 0.312, -0.361], [0.312, 11.617, 0.015], [-0.361, 0.015, 11.695]], "sites_fractional": [["O", 0.2442, 0.3671, 0.8438], ["O", 0.2514, 0.1509, 0.5628], ["N", 0.2327, 0.9666, 0.372], ["Ga", 0.052, 0.0685, 0.8067], ["N", 0.6651, 0.659, 0.5317], ["Ga", 0.5838, 0.3198, 0.7114], ["N", 0.9152, 0.796, 0.6135], ["N", 0.7622, 0.0568, 0.7127], ["Ga", 0.3353, 0.4786, 0.4956], ["O", 0.618, 0.9078, 0.1172], ["O", 0.3197, 0.5752, 0.8821], ["N", 0.4131, 0.7889, 0.1381], ["O", 0.2256, 0.329, 0.107], ["N", 0.9816, 0.9225, 0.8166], ["Ga", 0.1685, 0.2785, 0.5062], ["O", 0.9614, 0.4765, 0.4227], ["O", 0.808, 0.5383, 0.1948], ["Ga", 0.7993, 0.6833, 0.6327], ["O", 0.8973, 0.43, 0.8881], ["Ga", 0.9961, 0.5485, 0.9084], ["Ga", 0.8068, 0.3185, 0.9714], ["Ga", 0.7196, 0.2752, 0.4402], ["O", 0.4316, 0.6899, 0.6625], ["Ga", 0.2631, 0.8375, 0.0849], ["Ga", 0.5365, 0.317, 0.106], ["Ga", 0.7218, 0.1268, 0.2471], ["Ga", 0.244, 0.0983, 0.9653], ["Ga", 0.5284, 0.8488, 0.2365], ["Ga", 0.8405, 0.1889, 0.6865], ["O", 0.49, 0.99, 0.3072], ["N", 0.2782, 0.5297, 0.6333], ["Ga", 0.6976, 0.7593, 0.4108], ["Ga", 0.2505, 0.6981, 0.5924], ["Ga", 0.1735, 0.456, 0.724], ["O", 0.0579, 0.5883, 0.2618], ["Ga", 0.834, 0.9092, 0.7088], ["O", 0.9862, 0.1933, 0.7367], ["Ga", 0.4895, 0.1613, 0.2852], ["Ga", 0.7737, 0.8778, 0.094], ["Ga", 0.4783, 0.8004, 0.9868], ["O", 0.326, 0.8086, 0.9174], ["N", 0.5445, 0.6445, 0.0083], ["O", 0.081, 0.9762, 0.6035], ["Ga", 0.4336, 0.624, 0.1245], ["N", 0.69, 0.4238, 0.3703], ["Ga", 0.5902, 0.5038, 0.9343], ["Ga", 0.3879, 0.9175, 0.4231], ["N", 0.8307, 0.5131, 0.6303], ["Ga", 0.2951, 0.8972, 0.7823], ["Ga", 0.7518, 0.0567, 0.8732], ["Ga", 0.4975, 0.6821, 0.5189], ["O", 0.1389, 0.7544, 0.9932], ["O", 0.3119, 0.7777, 0.4749], ["N", 0.2008, 0.7797, 0.722], ["Ga", 0.4745, 0.0781, 0.8362], ["Ga", 0.9061, 0.5868, 0.3071], ["Ga", 0.2693, 0.4533, 0.9975], ["O", 0.2965, 0.5597, 0.1278], ["Ga", 0.756, 0.3923, 0.2207], ["Ga", 0.3979, 0.3134, 0.8518], ["N", 0.1015, 0.5157, 0.0297], ["O", 0.848, 0.2741, 0.5487], ["O", 0.6565, 0.7455, 0.2581], ["O", 0.8071, 0.9919, 0.212], ["O", 0.0668, 0.1805, 0.4336], ["Ga", 0.6077, 0.008, 0.4514], ["N", 0.4622, 0.3331, 0.2562], ["O", 0.184, 0.7719, 0.2107], ["O", 0.7217, 0.9025, 0.4677], ["Ga", 0.5302, 0.4575, 0.334], ["Ga", 0.964, 0.9579, 0.2259], ["Ga", 0.4067, 0.5579, 0.7464], ["Ga", 0.147, 0.0411, 0.4893], ["O", 0.374, 0.1657, 0.9322], ["N", 0.4576, 0.5419, 0.4464], ["O", 0.0591, 0.3457, 0.2592], ["O", 0.8398, 0.1527, 0.9694], ["Ga", 0.1009, 0.4638, 0.3566], ["O", 0.4765, 0.9553, 0.9474], ["O", 0.8563, 0.711, 0.3836], ["Ga", 0.7635, 0.7184, 0.8955], ["O", 0.4254, 0.3826, 0.0024], ["Ga", 0.7892, 0.4608, 0.7715], ["O", 0.9457, 0.8656, 0.0973], ["O", 0.247, 0.9981, 0.0936], ["Ga", 0.3959, 0.113, 0.6221], ["O", 0.0914, 0.5747, 0.7908], ["O", 0.3183, 0.1649, 0.2734], ["O", 0.7697, 0.9115, 0.9379], ["Ga", 0.9348, 0.4075, 0.5633], ["N", 0.6773, 0.3862, 0.0528], ["Ga", 0.9807, 0.1503, 0.053], ["O", 0.6121, 0.116, 0.913], ["N", 0.8211, 0.2474, 0.2823], ["Ga", 0.208, 0.0611, 0.2371], ["N", 0.4665, 0.2135, 0.7272], ["O", 0.467, 0.0231, 0.5177], ["Ga", 0.1457, 0.6343, 0.1353], ["Ga", 0.2087, 0.6893, 0.8599], ["O", 0.4023, 0.9848, 0.7245], ["N", 0.636, 0.1491, 0.3878], ["O", 0.923, 0.6933, 0.9027], ["O", 0.7464, 0.7811, 0.7493], ["N", 0.5088, 0.4359, 0.8024], ["O", 0.0916, 0.1459, 0.9536], ["O", 0.2064, 0.0204, 0.8299], ["O", 0.7617, 0.7222, 0.054], ["Ga", 0.3027, 0.3239, 0.2519], ["Ga", 0.6903, 0.4975, 0.5187], ["O", 0.706, 0.5717, 0.8505], ["Ga", 0.1772, 0.8096, 0.367], ["Ga", 0.0541, 0.8471, 0.6892], ["O", 0.5084, 0.8038, 0.4102], ["Ga", 0.9883, 0.8303, 0.9511], ["O", 0.1119, 0.7122, 0.4764], ["N", 0.5803, 0.1592, 0.1507], ["N", 0.2398, 0.3844, 0.4046], ["Ga", 0.6705, 0.6347, 0.1415], ["O", 0.0172, 0.8892, 0.3597], ["O", 0.6265, 0.3602, 0.5702], ["Ga", 0.9786, 0.2177, 0.2964], ["N", 0.0419, 0.0948, 0.2007], ["Ga", 0.5667, 0.0426, 0.0461], ["Ga", 0.0716, 0.3811, 0.1058], ["O", 0.0889, 0.3741, 0.6081], ["O", 0.9416, 0.3064, 0.0732], ["Ga", 0.9653, 0.7903, 0.4661], ["O", 0.5525, 0.5479, 0.2068], ["O", 0.7398, 0.3077, 0.7844]]}, "run_times": ["r²SCAN and HSE06 on the channel's crystal in our DFT code (8 atoms): 8 s on 16 vCPUs (Intel Xeon).", "melt, quench and vibrations of the glass with PET-MAD, 6 runs (129 atoms): 2,944 to 3,300 s each on 4 vCPUs (AMD EPYC).", "r²SCAN relaxation of the glass in our DFT code, 6 runs (129 atoms): 248 to 1,184 s each on 16 vCPUs (Intel Xeon).", "levels of the glass in our DFT code, once with HSE06 and twice with dielectric-dependent PBE0, 6 runs (129 atoms): 490 to 1,210 s each on 16 vCPUs (AMD EPYC, Intel Xeon).", "melt and quench of the insulator on the channel with PET-MAD, 10 runs (303 atoms): 1,044 to 2,147 s each on 16 vCPUs (AMD EPYC).", "r²SCAN relaxation of the stack in our DFT code, 10 runs (399 atoms): 216 to 595 s each on 16 vCPUs (Intel Xeon)."]}